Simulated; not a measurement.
{"formula": "Na2SrP2S6·8H2O", "space_group": "C2/c", "property": "electric field gradients and quadrupole couplings", "method": {"name": "r²SCAN+rVV10", "program": "dft", "known_error": "In our tests on 74 crystals, 83 quadrupole couplings of various elements lay typically 10% from the measured ones, and within 25% four times in five, though small ones can be far off."}, "notes": ["The gradients are for atoms at rest. Vzz is the tensor's principal value of largest size. A coupling is the size of eQVzz/h, for the isotope's tabulated quadrupole moment Q (Stone, IAEA, INDC(NDS)-0833, 2021). A site's number counts its element's sites in the structure's order.", "Our tests had no ²H. Where water or a CH₃, NH₃ or NH₄ group turns, a measured coupling is an average, and can be far smaller.", "The remaining notes are on the crystal's structure and ground state.", "The gap in r²SCAN+rVV10 is typically 20 to 30% too narrow, by our tests."], "caution": "Some of these results are doubtful; see the notes after them.", "values": {"sites": {"Na1": {"Vzz_1e21_V_per_m2": 1.79, "asymmetry": 0.23, "Vzz_axis": "at 89° to its shortest bond (to O)", "isotope": "23Na", "quadrupole_coupling_size_MHz": 4.5, "highest_NQR_line_MHz": 2.27}, "Na2": {"Vzz_1e21_V_per_m2": -0.43, "asymmetry": 0.61, "Vzz_axis": "at 54° to its shortest bond (to O)", "isotope": "23Na", "quadrupole_coupling_size_MHz": 1.08, "highest_NQR_line_MHz": 0.574}, "Sr": {"Vzz_1e21_V_per_m2": 3.5, "asymmetry": 0.63, "isotope": "87Sr", "quadrupole_coupling_size_MHz": 25.8, "highest_NQR_line_MHz": 4.17}, "H1": {"Vzz_1e21_V_per_m2": 3.37, "asymmetry": 0.12, "isotope": "2H", "quadrupole_coupling_size_MHz": 0.233, "highest_NQR_line_MHz": 0.182}, "H2": {"Vzz_1e21_V_per_m2": 3.53, "asymmetry": 0.11, "isotope": "2H", "quadrupole_coupling_size_MHz": 0.244, "highest_NQR_line_MHz": 0.19}, "H3": {"Vzz_1e21_V_per_m2": 3.59, "asymmetry": 0.12, "isotope": "2H", "quadrupole_coupling_size_MHz": 0.248, "highest_NQR_line_MHz": 0.193}, "H4": {"Vzz_1e21_V_per_m2": 3.29, "asymmetry": 0.12, "isotope": "2H", "quadrupole_coupling_size_MHz": 0.227, "highest_NQR_line_MHz": 0.178}, "H5": {"Vzz_1e21_V_per_m2": 3.77, "asymmetry": 0.12, "isotope": "2H", "quadrupole_coupling_size_MHz": 0.261, "highest_NQR_line_MHz": 0.203}, "H6": {"Vzz_1e21_V_per_m2": 3.81, "asymmetry": 0.12, "isotope": "2H", "quadrupole_coupling_size_MHz": 0.263, "highest_NQR_line_MHz": 0.205}, "H7": {"Vzz_1e21_V_per_m2": 3.42, "asymmetry": 0.12, "isotope": "2H", "quadrupole_coupling_size_MHz": 0.236, "highest_NQR_line_MHz": 0.184}, "H8": {"Vzz_1e21_V_per_m2": 3.48, "asymmetry": 0.12, "isotope": "2H", "quadrupole_coupling_size_MHz": 0.24, "highest_NQR_line_MHz": 0.187}, "P": {"Vzz_1e21_V_per_m2": 0.88, "asymmetry": 0.95}, "O1": {"Vzz_1e21_V_per_m2": -13.4, "asymmetry": 0.82, "isotope": "17O", "quadrupole_coupling_size_MHz": 8.28, "highest_NQR_line_MHz": 2.26}, "O2": {"Vzz_1e21_V_per_m2": -13.1, "asymmetry": 0.82, "isotope": "17O", "quadrupole_coupling_size_MHz": 8.12, "highest_NQR_line_MHz": 2.21}, "O3": {"Vzz_1e21_V_per_m2": -14.2, "asymmetry": 0.8, "isotope": "17O", "quadrupole_coupling_size_MHz": 8.81, "highest_NQR_line_MHz": 2.41}, "O4": {"Vzz_1e21_V_per_m2": -13.2, "asymmetry": 0.82, "isotope": "17O", "quadrupole_coupling_size_MHz": 8.19, "highest_NQR_line_MHz": 2.23}, "S1": {"Vzz_1e21_V_per_m2": 19.0, "asymmetry": 0.13, "isotope": "33S", "quadrupole_coupling_size_MHz": 31.9, "highest_NQR_line_MHz": 16.0}, "S2": {"Vzz_1e21_V_per_m2": 18.6, "asymmetry": 0.12, "isotope": "33S", "quadrupole_coupling_size_MHz": 31.3, "highest_NQR_line_MHz": 15.7}, "S3": {"Vzz_1e21_V_per_m2": 18.8, "asymmetry": 0.1, "isotope": "33S", "quadrupole_coupling_size_MHz": 31.5, "highest_NQR_line_MHz": 15.8}}}, "structure": {"cell": {"a": 14.652, "b": 9.267, "c": 14.115, "beta": 115.15}, "sites": [["Na", "4c", 0.25, 0.25, 0], ["Na", "4e", 0, 0.1785, 0.25], ["Sr", "4e", 0, 0.7444, 0.25], ["H", "8f", 0.0512, 0.0108, 0.9212], ["H", "8f", 0.042, 0.3117, 0.9801], ["H", "8f", 0.0654, 0.0259, 0.6249], ["H", "8f", 0.0892, 0.4417, 0.9501], ["H", "8f", 0.1408, 0.4469, 0.6944], ["H", "8f", 0.1488, 0.4867, 0.2959], ["H", "8f", 0.2043, 0.069, 0.8291], ["H", "8f", 0.2227, 0.2146, 0.7841], ["P", "8f", 0.201, 0.2371, 0.5431], ["O", "8f", 0.0088, 0.0303, 0.6444], ["O", "8f", 0.0865, 0.3352, 0.9463], ["O", "8f", 0.0991, 0.4733, 0.7303], ["O", "8f", 0.1894, 0.1729, 0.8253], ["S", "8f", 0.0679, 0.3274, 0.4497], ["S", "8f", 0.1891, 0.0221, 0.5647], ["S", "8f", 0.2214, 0.1636, 0.3168]], "relaxed_in": "r²SCAN+rVV10", "starting_structure": "a measured one from the Crystallography Open Database"}, "ground_state": {"method": "r²SCAN+rVV10", "program": "dft", "energy_above_hull_meV_per_atom": 15, "magnetic_order": "none"}, "notes_on_the_results": {"notes": ["Where the asymmetry is near 1, Vzz's sign and axis say little."]}, "run_times": {"this_property": ["r²SCAN+rVV10 single point with electric field gradients (70 atoms, 63 k-points): 30 s on 16 vCPUs (AMD EPYC)."]}}